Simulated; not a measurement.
{"series": "O going under ScSi(010)", "what_changes": "the coverage", "about": "These values are gathered from the members' own records, and the series may have further members that aren't given here. A pair of members is compared in the methods that have both. The methods disagree on it if two put it in opposite orders, each by more than any stated margin, and it's otherwise too close to tell if one is within that margin. Signs are counted likewise. A percentage is null where the mean size is within the margin. Agreement between methods doesn't show that they're right.", "quantities": [{"quantity": "the shallow state's energy over that on the face, in eV", "methods_and_checks": ["Plane-wave PAW DFT in VASP 6.6.1, with its usual datasets at 450 eV. rev-vdW-DF2 made the structures, from the proposals of the learned potential PET-MAD. RPBE, BEEF-vdW and r²SCAN+rVV10 are single points on those, with all lengths scaled to each one's own lattice. The face is an ideal one, in a small cell with no other defect, and energies are electronic unless they say otherwise. The shallow zone is the first 2 to 3 Å under the face, and the deep one the next as many. The values are for one atom going under, while any others stay on the face. Our check against measurements, mostly quoted ones, had only lone atoms in pure metals, with no halogen and only two on a lattice site. It added the interstitials' zero-point energies. For the deepest H's energy against the enthalpy of solution in the bulk, in 14 cases (H), rev-vdW-DF2 was off by a mean 0.11 eV (24% of their mean size), and by 21% in the changes between them, which met our mark. The first figure is 42% in RPBE, 52% in BEEF-vdW and 23% in r²SCAN+rVV10. For the face's state against the deepest, beside the enthalpy of segregation, in 15 cases (C, S, Si and H), rev-vdW-DF2 was off by a mean 0.29 eV (23% of their mean size), and by 56% in the changes between them, which missed our mark. The first figure is 25% in RPBE, 25% in BEEF-vdW and 30% in r²SCAN+rVV10. Those on a lattice site were off by 0.70 eV (50%) and 0.75 eV (79%), against measurements that we had marked beforehand as weak. For the barriers against measured ones, most of which are of diffusion in the bulk and were set beside the inner hop's, in 15 cases (C, H, N and O), rev-vdW-DF2 was off by a mean 0.24 eV (18% of their mean size), and by 34% in the changes between them, which missed our mark. The first figure is 17% in RPBE, 19% in BEEF-vdW and 19% in r²SCAN+rVV10."], "members": [{"member": "1.7 on each nm²", "note": "The shallow state may be a magnet, as its test with spin gave no usable energy. The deep state may be a magnet, as its test with spin gave no usable energy. The top before the shallow state may be a magnet, as its test with spin gave no usable energy. The top before the deep state may be a magnet, as its test with spin gave no usable energy.", "rev-vdW-DF2": 0.88, "RPBE": 1.2, "BEEF-vdW": 1.08, "r²SCAN+rVV10": 0.88}, {"member": "5.2 on each nm²", "note": "The deep state isn't the lowest that was found. A structure with one of the film's atoms moved by over 1.5 Å lies 0.07 eV lower, in rev-vdW-DF2 on the structures' mesh, and such structures weren't sought for themselves. The top before the deep state is mainly a motion of other atoms than the one that goes in, so its prefactors are rough.", "rev-vdW-DF2": 0.35, "RPBE": 0.58, "BEEF-vdW": 0.5, "r²SCAN+rVV10": 0.26}, {"member": "10.3 on each nm²", "note": "The state on the face isn't the lowest that was found. A structure with one of the film's atoms moved by over 1.5 Å lies 0.76 eV lower, in rev-vdW-DF2 on the structures' mesh, and such structures weren't sought for themselves. The shallow state has a whole plane of the film shifted sideways by 0.3 Å, so its energy may depend on the slab's size. The shallow state isn't the lowest that was found. A structure with a further guest on another site lies 0.66 eV lower, in rev-vdW-DF2 on the structures' mesh, and such structures weren't sought for themselves. The deep state has a whole plane of the film shifted sideways by 0.3 Å, so its energy may depend on the slab's size. The top before the shallow state has a minimum on its outer side that lies 0.17 eV under that side's state, so the barrier from there is that much higher. The top before the shallow state is mainly a motion of other atoms than the one that goes in, so its prefactors are rough.", "rev-vdW-DF2": 0.47, "RPBE": 0.7, "BEEF-vdW": 0.68, "r²SCAN+rVV10": 0.3}], "agreement": {"margin": 0.05, "all methods": {"on_each_member's_sign": {"agree": 3, "disagree": 0}, "on_each_pair's_order": {"agree": 2, "disagree": 0, "too_close_to_tell": 1}}, "RPBE against rev-vdW-DF2": {"on_each_member's_sign": {"agree": 3, "disagree": 0}, "on_each_pair's_order": {"agree": 3, "disagree": 0}, "mean_difference": 0.26, "mean_absolute_difference_as_percent_of_the_mean_size": 45.9, "mean_absolute_difference_in_changes_between_members_as_percent_of_their_mean_size": 17.0}, "BEEF-vdW against rev-vdW-DF2": {"on_each_member's_sign": {"agree": 3, "disagree": 0}, "on_each_pair's_order": {"agree": 3, "disagree": 0}, "mean_difference": 0.187, "mean_absolute_difference_as_percent_of_the_mean_size": 32.9, "mean_absolute_difference_in_changes_between_members_as_percent_of_their_mean_size": 11.3}, "r²SCAN+rVV10 against rev-vdW-DF2": {"on_each_member's_sign": {"agree": 3, "disagree": 0}, "on_each_pair's_order": {"agree": 2, "disagree": 0, "too_close_to_tell": 1}, "mean_difference": -0.0867, "mean_absolute_difference_as_percent_of_the_mean_size": 15.3, "mean_absolute_difference_in_changes_between_members_as_percent_of_their_mean_size": 32.1}}}, {"quantity": "the deep state's energy over that on the face, in eV", "methods_and_checks": ["Plane-wave PAW DFT in VASP 6.6.1, with its usual datasets at 450 eV. rev-vdW-DF2 made the structures, from the proposals of the learned potential PET-MAD. RPBE, BEEF-vdW and r²SCAN+rVV10 are single points on those, with all lengths scaled to each one's own lattice. The face is an ideal one, in a small cell with no other defect, and energies are electronic unless they say otherwise. The shallow zone is the first 2 to 3 Å under the face, and the deep one the next as many. The values are for one atom going under, while any others stay on the face. Our check against measurements, mostly quoted ones, had only lone atoms in pure metals, with no halogen and only two on a lattice site. It added the interstitials' zero-point energies. For the deepest H's energy against the enthalpy of solution in the bulk, in 14 cases (H), rev-vdW-DF2 was off by a mean 0.11 eV (24% of their mean size), and by 21% in the changes between them, which met our mark. The first figure is 42% in RPBE, 52% in BEEF-vdW and 23% in r²SCAN+rVV10. For the face's state against the deepest, beside the enthalpy of segregation, in 15 cases (C, S, Si and H), rev-vdW-DF2 was off by a mean 0.29 eV (23% of their mean size), and by 56% in the changes between them, which missed our mark. The first figure is 25% in RPBE, 25% in BEEF-vdW and 30% in r²SCAN+rVV10. Those on a lattice site were off by 0.70 eV (50%) and 0.75 eV (79%), against measurements that we had marked beforehand as weak. For the barriers against measured ones, most of which are of diffusion in the bulk and were set beside the inner hop's, in 15 cases (C, H, N and O), rev-vdW-DF2 was off by a mean 0.24 eV (18% of their mean size), and by 34% in the changes between them, which missed our mark. The first figure is 17% in RPBE, 19% in BEEF-vdW and 19% in r²SCAN+rVV10."], "members": [{"member": "1.7 on each nm²", "note": "The shallow state may be a magnet, as its test with spin gave no usable energy. The deep state may be a magnet, as its test with spin gave no usable energy. The top before the shallow state may be a magnet, as its test with spin gave no usable energy. The top before the deep state may be a magnet, as its test with spin gave no usable energy.", "rev-vdW-DF2": 0.1, "RPBE": 0.48, "BEEF-vdW": 0.32, "r²SCAN+rVV10": 0.08}, {"member": "5.2 on each nm²", "note": "The deep state isn't the lowest that was found. A structure with one of the film's atoms moved by over 1.5 Å lies 0.07 eV lower, in rev-vdW-DF2 on the structures' mesh, and such structures weren't sought for themselves. The top before the deep state is mainly a motion of other atoms than the one that goes in, so its prefactors are rough.", "rev-vdW-DF2": 0.4, "RPBE": 0.74, "BEEF-vdW": 0.61, "r²SCAN+rVV10": 0.42}, {"member": "10.3 on each nm²", "note": "The state on the face isn't the lowest that was found. A structure with one of the film's atoms moved by over 1.5 Å lies 0.76 eV lower, in rev-vdW-DF2 on the structures' mesh, and such structures weren't sought for themselves. The shallow state has a whole plane of the film shifted sideways by 0.3 Å, so its energy may depend on the slab's size. The shallow state isn't the lowest that was found. A structure with a further guest on another site lies 0.66 eV lower, in rev-vdW-DF2 on the structures' mesh, and such structures weren't sought for themselves. The deep state has a whole plane of the film shifted sideways by 0.3 Å, so its energy may depend on the slab's size. The top before the shallow state has a minimum on its outer side that lies 0.17 eV under that side's state, so the barrier from there is that much higher. The top before the shallow state is mainly a motion of other atoms than the one that goes in, so its prefactors are rough.", "rev-vdW-DF2": 0.51, "RPBE": 0.77, "BEEF-vdW": 0.79, "r²SCAN+rVV10": 0.49}], "agreement": {"margin": 0.05, "all methods": {"on_each_member's_sign": {"agree": 3, "disagree": 0}, "on_each_pair's_order": {"agree": 2, "disagree": 0, "too_close_to_tell": 1}}, "RPBE against rev-vdW-DF2": {"on_each_member's_sign": {"agree": 3, "disagree": 0}, "on_each_pair's_order": {"agree": 2, "disagree": 0, "too_close_to_tell": 1}, "mean_difference": 0.327, "mean_absolute_difference_as_percent_of_the_mean_size": 97.0, "mean_absolute_difference_in_changes_between_members_as_percent_of_their_mean_size": 29.3}, "BEEF-vdW against rev-vdW-DF2": {"on_each_member's_sign": {"agree": 3, "disagree": 0}, "on_each_pair's_order": {"agree": 3, "disagree": 0}, "mean_difference": 0.237, "mean_absolute_difference_as_percent_of_the_mean_size": 70.3, "mean_absolute_difference_in_changes_between_members_as_percent_of_their_mean_size": 17.1}, "r²SCAN+rVV10 against rev-vdW-DF2": {"on_each_member's_sign": {"agree": 3, "disagree": 0}, "on_each_pair's_order": {"agree": 3, "disagree": 0}, "mean_difference": -0.00667, "mean_absolute_difference_as_percent_of_the_mean_size": 5.9, "mean_absolute_difference_in_changes_between_members_as_percent_of_their_mean_size": 9.8}}}, {"quantity": "the barrier from the face to the shallow state, in eV", "methods_and_checks": ["Plane-wave PAW DFT in VASP 6.6.1, with its usual datasets at 450 eV. rev-vdW-DF2 made the structures, from the proposals of the learned potential PET-MAD. RPBE, BEEF-vdW and r²SCAN+rVV10 are single points on those, with all lengths scaled to each one's own lattice. The face is an ideal one, in a small cell with no other defect, and energies are electronic unless they say otherwise. The shallow zone is the first 2 to 3 Å under the face, and the deep one the next as many. The values are for one atom going under, while any others stay on the face. Our check against measurements, mostly quoted ones, had only lone atoms in pure metals, with no halogen and only two on a lattice site. It added the interstitials' zero-point energies. For the deepest H's energy against the enthalpy of solution in the bulk, in 14 cases (H), rev-vdW-DF2 was off by a mean 0.11 eV (24% of their mean size), and by 21% in the changes between them, which met our mark. The first figure is 42% in RPBE, 52% in BEEF-vdW and 23% in r²SCAN+rVV10. For the face's state against the deepest, beside the enthalpy of segregation, in 15 cases (C, S, Si and H), rev-vdW-DF2 was off by a mean 0.29 eV (23% of their mean size), and by 56% in the changes between them, which missed our mark. The first figure is 25% in RPBE, 25% in BEEF-vdW and 30% in r²SCAN+rVV10. Those on a lattice site were off by 0.70 eV (50%) and 0.75 eV (79%), against measurements that we had marked beforehand as weak. For the barriers against measured ones, most of which are of diffusion in the bulk and were set beside the inner hop's, in 15 cases (C, H, N and O), rev-vdW-DF2 was off by a mean 0.24 eV (18% of their mean size), and by 34% in the changes between them, which missed our mark. The first figure is 17% in RPBE, 19% in BEEF-vdW and 19% in r²SCAN+rVV10."], "members": [{"member": "1.7 on each nm²", "note": "The shallow state may be a magnet, as its test with spin gave no usable energy. The deep state may be a magnet, as its test with spin gave no usable energy. The top before the shallow state may be a magnet, as its test with spin gave no usable energy. The top before the deep state may be a magnet, as its test with spin gave no usable energy.", "rev-vdW-DF2": 2.22, "RPBE": 2.43, "BEEF-vdW": 2.43, "r²SCAN+rVV10": 2.29}, {"member": "5.2 on each nm²", "note": "The deep state isn't the lowest that was found. A structure with one of the film's atoms moved by over 1.5 Å lies 0.07 eV lower, in rev-vdW-DF2 on the structures' mesh, and such structures weren't sought for themselves. The top before the deep state is mainly a motion of other atoms than the one that goes in, so its prefactors are rough.", "rev-vdW-DF2": 0.92, "RPBE": 1.21, "BEEF-vdW": 1.1, "r²SCAN+rVV10": 0.99}], "agreement": {"margin": 0.05, "all methods": {"on_each_member's_sign": {"agree": 2, "disagree": 0}, "on_each_pair's_order": {"agree": 1, "disagree": 0}}, "RPBE against rev-vdW-DF2": {"on_each_member's_sign": {"agree": 2, "disagree": 0}, "on_each_pair's_order": {"agree": 1, "disagree": 0}, "mean_difference": 0.25, "mean_absolute_difference_as_percent_of_the_mean_size": 15.9, "mean_absolute_difference_in_changes_between_members_as_percent_of_their_mean_size": 6.2}, "BEEF-vdW against rev-vdW-DF2": {"on_each_member's_sign": {"agree": 2, "disagree": 0}, "on_each_pair's_order": {"agree": 1, "disagree": 0}, "mean_difference": 0.195, "mean_absolute_difference_as_percent_of_the_mean_size": 12.4, "mean_absolute_difference_in_changes_between_members_as_percent_of_their_mean_size": 2.3}, "r²SCAN+rVV10 against rev-vdW-DF2": {"on_each_member's_sign": {"agree": 2, "disagree": 0}, "on_each_pair's_order": {"agree": 1, "disagree": 0}, "mean_difference": 0.07, "mean_absolute_difference_as_percent_of_the_mean_size": 4.5, "mean_absolute_difference_in_changes_between_members_as_percent_of_their_mean_size": 0.0}}}, {"quantity": "the barrier from the shallow state to the deep state, in eV", "methods_and_checks": ["Plane-wave PAW DFT in VASP 6.6.1, with its usual datasets at 450 eV. rev-vdW-DF2 made the structures, from the proposals of the learned potential PET-MAD. RPBE, BEEF-vdW and r²SCAN+rVV10 are single points on those, with all lengths scaled to each one's own lattice. The face is an ideal one, in a small cell with no other defect, and energies are electronic unless they say otherwise. The shallow zone is the first 2 to 3 Å under the face, and the deep one the next as many. The values are for one atom going under, while any others stay on the face. Our check against measurements, mostly quoted ones, had only lone atoms in pure metals, with no halogen and only two on a lattice site. It added the interstitials' zero-point energies. For the deepest H's energy against the enthalpy of solution in the bulk, in 14 cases (H), rev-vdW-DF2 was off by a mean 0.11 eV (24% of their mean size), and by 21% in the changes between them, which met our mark. The first figure is 42% in RPBE, 52% in BEEF-vdW and 23% in r²SCAN+rVV10. For the face's state against the deepest, beside the enthalpy of segregation, in 15 cases (C, S, Si and H), rev-vdW-DF2 was off by a mean 0.29 eV (23% of their mean size), and by 56% in the changes between them, which missed our mark. The first figure is 25% in RPBE, 25% in BEEF-vdW and 30% in r²SCAN+rVV10. Those on a lattice site were off by 0.70 eV (50%) and 0.75 eV (79%), against measurements that we had marked beforehand as weak. For the barriers against measured ones, most of which are of diffusion in the bulk and were set beside the inner hop's, in 15 cases (C, H, N and O), rev-vdW-DF2 was off by a mean 0.24 eV (18% of their mean size), and by 34% in the changes between them, which missed our mark. The first figure is 17% in RPBE, 19% in BEEF-vdW and 19% in r²SCAN+rVV10."], "members": [{"member": "1.7 on each nm²", "note": "The shallow state may be a magnet, as its test with spin gave no usable energy. The deep state may be a magnet, as its test with spin gave no usable energy. The top before the shallow state may be a magnet, as its test with spin gave no usable energy. The top before the deep state may be a magnet, as its test with spin gave no usable energy.", "rev-vdW-DF2": 0.37, "RPBE": 0.33, "BEEF-vdW": 0.33, "r²SCAN+rVV10": 0.34}, {"member": "5.2 on each nm²", "note": "The deep state isn't the lowest that was found. A structure with one of the film's atoms moved by over 1.5 Å lies 0.07 eV lower, in rev-vdW-DF2 on the structures' mesh, and such structures weren't sought for themselves. The top before the deep state is mainly a motion of other atoms than the one that goes in, so its prefactors are rough.", "rev-vdW-DF2": 0.88, "RPBE": 0.8, "BEEF-vdW": 0.86, "r²SCAN+rVV10": 0.98}], "agreement": {"margin": 0.05, "all methods": {"on_each_member's_sign": {"agree": 2, "disagree": 0}, "on_each_pair's_order": {"agree": 1, "disagree": 0}}, "RPBE against rev-vdW-DF2": {"on_each_member's_sign": {"agree": 2, "disagree": 0}, "on_each_pair's_order": {"agree": 1, "disagree": 0}, "mean_difference": -0.06, "mean_absolute_difference_as_percent_of_the_mean_size": 9.6, "mean_absolute_difference_in_changes_between_members_as_percent_of_their_mean_size": 7.8}, "BEEF-vdW against rev-vdW-DF2": {"on_each_member's_sign": {"agree": 2, "disagree": 0}, "on_each_pair's_order": {"agree": 1, "disagree": 0}, "mean_difference": -0.03, "mean_absolute_difference_as_percent_of_the_mean_size": 4.8, "mean_absolute_difference_in_changes_between_members_as_percent_of_their_mean_size": 3.9}, "r²SCAN+rVV10 against rev-vdW-DF2": {"on_each_member's_sign": {"agree": 2, "disagree": 0}, "on_each_pair's_order": {"agree": 1, "disagree": 0}, "mean_difference": 0.035, "mean_absolute_difference_as_percent_of_the_mean_size": 10.4, "mean_absolute_difference_in_changes_between_members_as_percent_of_their_mean_size": 25.5}}}]}